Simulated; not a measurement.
{"material": "amorphous SiO₂/largely crystalline HfO₂ with an oxide layer of 50% La and 50% Tm", "family": "dipole layers between amorphous silica and largely crystalline hafnia", "design": {"dopant": "La", "codopant": "Tm", "share": 50}, "added_cations_1e14_per_cm2": {"La": 3.63, "Tm": 3.63}, "method": "Learned potentials made this structure. NEP89 quenched the two films, and PET-MAD relaxed them, and then, with every mass set to 25 u, melted the middle of the stack at 5000 K, held it at 3200 K for 4.5 ps, cooled it to 1400 K in 9 ps and then to 100 K, and relaxed it. r²SCAN in our DFT code at 500 eV (PAW, Γ point, dipole correction) then relaxed it for up to 12 steps, towards 0.12 eV/Å. Atoms tagged 0 stayed where the potentials put them, and those tagged 2 moved as one body. The undoped stacks' and crystalline oxides' values were calculated beforehand in our DFT code, with the same PAW files. A threshold shift is the vacuum step of a blank, which is the same stack with a layer of HfO₂, less this stack's. The learned potential is poor for open 4f shells, so it melted Lu in place of Tm, and only the DFT relaxation tells the two apart. There Tm is trivalent, with its 4f electrons held in the core, so their levels are left out of the gap.", "check_against_measurements": "This method missed its check: for six elements, differences between mean shifts were 0.32 V off, where 0.25 was allowed and predicting no change gives 0.44. That supports a large change's direction, and not its size. The other quantities are unchecked. No measured shift was compared for Tm.", "limits": "There is no silicon channel, gate metal or fixed charge, and the layer was put at the interface by hand. The potentials have no explicit long-range electrostatics. PET-MAD's energies favour large dipoles more than r²SCAN's do, so it probably exaggerates differences between layers. The slab's free faces can set its gap. The melt's height is fixed by an assumed volume for each oxide, which the added thickness mostly repeats.", "note": "This is one small glass. Its step scatters from glass to glass by 0.6 to 1.2 V, depending on the layer, so only the mean of many is a prediction. A state's shares are as our DFT code divides it among the atoms, and another division would give other shares.", "caution": "Some of these results are doubtful; see the notes after them.", "zero_of_the_shifts": "The blank only adds HfO₂ to HfO₂, which should shift nothing, yet its vacuum step lies 0.26 ± 0.05 V from that of the stack with no layer, for an unknown cause. So the zero of these shifts is unsure by about that much, and those from the blank were mostly more negative than the measured ones.", "threshold_shift_of_all_cells_V": {"mean": -0.441, "standard_error": 0.075, "cells": 128, "mean_from_the_stack_with_no_layer": -0.177}, "r2SCAN": {"vacuum_step_hafnia_less_silica_eV": -0.916, "slab_gap_eV": 4.475, "highest_filled_state_shares": {"O": 0.95, "Si": 0.0, "Hf": 0.05, "La": 0.0, "Tm": 0.0}, "lowest_empty_state_shares": {"O": 0.49, "Si": 0.02, "Hf": 0.42, "La": 0.06, "Tm": 0.02}, "threshold_shift_V": -0.255, "largest_force_left_eV_per_angstrom": 0.094, "dopants": {"La": {"effective_coordination_number": 5.3, "oxygen_bond_angstrom": 2.427, "share_of_its_oxygens_on_Si": 0.35, "share_of_its_oxygens_on_Hf": 0.65}, "Tm": {"effective_coordination_number": 5.1, "oxygen_bond_angstrom": 2.191, "share_of_its_oxygens_on_Si": 0.5, "share_of_its_oxygens_on_Hf": 0.5}}, "Si_O_Si_bridges": 42, "oxygens_on_one_Si": 12, "O_O_bonds": 0}, "structure_from_the_learned_potentials": {"cell_angstrom": [10.5, 10.5, 29.0], "elements": "O O O O O Si Si O O O O O O O Si O O Si O O O Si Si Si Si O O Si O O O Si O Si O O O O O O O Si O O O Si O Si O O Si Si O O Si O Si O O Si Si O O O Si O Si O O Si O Si Hf Hf Hf Hf Hf O O O O Hf O O Hf O Hf Hf Hf O O O O Hf O Hf O O O O O O O O O O O O O O O Hf Hf O Hf O Hf O O O Hf O Hf O O O O Hf O Hf O Hf Hf Hf O O O O O O O O O Hf O O O O La Tm O O Tm O Tm La O La Tm O La O O O", "tags": "11101111001111100001111010001011000001101101100001000001001011000110000121212121212221212211122211122221221121121221221211112211111121221221221111111111111111111111", "positions_angstrom": [[3.341, 0.444, 13.986], [2.663, 8.239, 10.643], [2.454, 4.718, 9.835], [6.349, 4.383, 5.654], [6.851, 8.965, 9.214], [3.697, 8.222, 11.894], [0.707, 4.886, 15.572], [5.697, 4.55, 11.362], [3.03, 7.819, 6.006], [0.044, 4.913, 8.385], [0.042, 0.441, 9.59], [5.185, 4.203, 13.882], [8.018, 0.631, 9.932], [7.151, 6.722, 12.024], [4.799, 0.377, 13.277], [4.617, 9.996, 6.175], [5.6, 1.878, 5.66], [1.66, 4.864, 8.441], [2.139, 3.711, 7.409], [4.624, 6.891, 11.65], [0.366, 10.361, 14.462], [4.954, 3.512, 12.438], [2.51, 9.163, 9.31], [7.954, 4.515, 5.918], [6.043, 6.163, 11.022], [3.749, 8.804, 8.355], [10.024, 2.492, 7.34], [2.183, 3.877, 5.788], [6.614, 2.733, 9.818], [4.959, 3.397, 7.734], [1.511, 2.496, 10.478], [8.002, 2.176, 10.441], [3.728, 3.622, 5.358], [8.817, 10.15, 6.054], [9.662, 0.844, 5.323], [1.021, 2.878, 5.192], [1.15, 9.013, 8.353], [3.34, 3.66, 12.071], [6.322, 6.512, 9.404], [2.187, 6.271, 7.846], [9.619, 5.082, 15.122], [2.873, 3.328, 10.535], [5.723, 0.973, 8.133], [9.305, 8.718, 9.89], [2.502, 0.127, 10.03], [6.803, 7.678, 8.205], [1.872, 5.429, 5.379], [10.202, 9.527, 8.837], [5.679, 7.827, 7.036], [5.195, 1.87, 12.572], [5.149, 3.364, 6.106], [10.038, 2.383, 5.712], [9.385, 9.998, 7.556], [8.171, 4.303, 7.534], [5.798, 0.552, 6.551], [4.061, 2.456, 9.879], [9.48, 3.697, 8.282], [8.848, 3.365, 5.172], [8.234, 2.223, 12.035], [4.233, 8.568, 6.841], [7.927, 9.559, 10.281], [9.136, 3.109, 9.73], [7.244, 10.468, 6.171], [8.555, 5.945, 5.402], [9.135, 7.288, 6.121], [1.015, 3.471, 16.33], [5.357, 2.365, 8.904], [8.223, 7.359, 7.48], [0.26, 7.228, 6.299], [1.817, 6.752, 6.334], [8.934, 8.699, 5.32], [1.177, 0.923, 10.603], [0.952, 1.318, 23.392], [4.758, 4.881, 19.656], [3.546, 3.068, 22.307], [2.625, 10.09, 17.934], [8.795, 6.568, 22.283], [0.74, 6.062, 16.748], [2.43, 4.816, 22.011], [1.889, 8.657, 16.592], [7.675, 4.819, 21.999], [5.08, 1.457, 19.698], [4.917, 3.072, 23.78], [7.359, 10.062, 23.817], [6.211, 1.316, 23.403], [7.419, 6.397, 16.33], [3.547, 6.57, 22.304], [2.433, 6.734, 17.736], [8.793, 10.068, 22.282], [2.104, 3.065, 23.828], [0.193, 7.583, 14.515], [5.597, 5.577, 17.902], [6.15, 3.35, 19.564], [6.212, 4.818, 23.4], [10.161, 3.067, 23.758], [0.956, 4.815, 23.394], [8.219, 8.685, 15.012], [6.406, 8.218, 18.087], [1.951, 0.944, 16.64], [4.956, 1.324, 21.821], [4.957, 8.318, 21.82], [7.36, 6.568, 23.814], [2.102, 6.568, 23.82], [9.031, 6.701, 20.125], [7.676, 8.317, 21.996], [10.204, 1.321, 21.802], [8.995, 2.875, 20.142], [8.739, 1.601, 14.67], [10.204, 8.322, 21.804], [6.304, 6.507, 20.113], [1.153, 7.095, 19.26], [6.213, 8.315, 23.398], [5.459, 7.09, 16.554], [7.36, 3.069, 23.816], [0.956, 8.319, 23.391], [6.662, 0.988, 18.632], [3.545, 10.071, 22.303], [4.916, 10.071, 23.775], [3.889, 8.26, 17.966], [2.101, 10.068, 23.824], [5.067, 8.149, 19.712], [1.024, 10.046, 19.135], [7.721, 2.851, 18.414], [9.067, 10.016, 20.173], [10.162, 6.569, 23.758], [4.916, 6.569, 23.78], [3.753, 3.072, 20.152], [10.159, 8.372, 19.606], [3.741, 6.675, 20.138], [1.572, 8.863, 14.64], [2.904, 4.881, 18.414], [9.268, 7.159, 15.877], [8.793, 3.068, 22.284], [10.164, 1.205, 19.616], [2.428, 1.32, 22.008], [10.204, 4.816, 21.806], [7.111, 2.726, 16.483], [2.431, 8.321, 22.01], [4.954, 4.822, 21.821], [9.175, 1.413, 17.911], [10.16, 10.074, 23.757], [7.675, 1.317, 22.005], [5.379, 7.3, 14.58], [7.599, 6.476, 18.57], [1.797, 4.92, 14.383], [1.056, 2.613, 19.319], [4.129, 10.016, 20.062], [3.61, 6.277, 16.105], [7.653, 0.326, 16.335], [6.805, 8.356, 13.414], [2.855, 7.892, 13.259], [3.877, 1.23, 18.133], [3.702, 5.882, 14.033], [6.047, 10.419, 14.208], [2.456, 2.828, 17.875], [0.116, 4.793, 19.484], [4.676, 9.536, 12.185], [7.727, 3.646, 14.583], [9.198, 0.477, 12.966], [0.667, 0.751, 12.118], [1.535, 1.817, 14.538], [9.211, 7.861, 17.811], [8.581, 4.733, 18.247], [7.859, 9.544, 11.901]]}, "structure_after_r2SCAN": {"cell_angstrom": [10.5, 10.5, 29.0], "elements": "O O O O O Si Si O O O O O O O Si O O Si O O O Si Si Si Si O O Si O O O Si O Si O O O O O O O Si O O O Si O Si O O Si Si O O Si O Si O O Si Si O O O Si O Si O O Si O Si Hf Hf Hf Hf Hf O O O O Hf O O Hf O Hf Hf Hf O O O O Hf O Hf O O O O O O O O O O O O O O O Hf Hf O Hf O Hf O O O Hf O Hf O O O O Hf O Hf O Hf Hf Hf O O O O O O O O O Hf O O O O La Tm O O Tm O Tm La O La Tm O La O O O", "tags": "11101111001111100001111010001011000001101101100001000001001011000110000121212121212221212211122211122221221121121221221211112211111121221221221111111111111111111111", "positions_angstrom": [[3.328, 0.278, 13.789], [2.604, 8.18, 10.582], [2.493, 4.741, 9.818], [6.349, 4.383, 5.654], [6.806, 8.975, 9.177], [3.702, 8.066, 11.764], [0.708, 4.586, 15.351], [5.671, 4.44, 11.227], [3.03, 7.819, 6.006], [0.044, 4.913, 8.385], [0.039, 0.437, 9.576], [5.274, 3.978, 13.736], [8.048, 0.62, 9.911], [7.169, 6.575, 11.87], [4.788, 0.214, 13.116], [4.617, 9.996, 6.175], [5.6, 1.878, 5.66], [1.66, 4.864, 8.441], [2.139, 3.711, 7.409], [4.618, 6.758, 11.437], [0.333, 10.032, 14.157], [5.004, 3.331, 12.288], [2.501, 9.155, 9.294], [7.954, 4.515, 5.918], [6.046, 6.037, 10.885], [3.749, 8.804, 8.355], [10.024, 2.492, 7.34], [2.183, 3.877, 5.788], [6.65, 2.716, 9.759], [4.959, 3.397, 7.734], [1.524, 2.517, 10.306], [8.017, 2.167, 10.415], [3.728, 3.622, 5.358], [8.817, 10.15, 6.054], [9.662, 0.844, 5.323], [1.021, 2.878, 5.192], [1.15, 9.013, 8.353], [3.374, 3.593, 12.015], [6.336, 6.456, 9.296], [2.187, 6.271, 7.846], [9.645, 4.787, 14.857], [2.887, 3.324, 10.473], [5.723, 0.973, 8.133], [9.283, 8.71, 9.86], [2.51, 0.115, 10.018], [6.803, 7.678, 8.205], [1.872, 5.429, 5.379], [10.202, 9.527, 8.837], [5.679, 7.827, 7.036], [5.186, 1.683, 12.366], [5.149, 3.364, 6.106], [10.038, 2.383, 5.712], [9.385, 9.998, 7.556], [8.171, 4.303, 7.534], [5.798, 0.552, 6.551], [4.078, 2.43, 9.853], [9.48, 3.697, 8.282], [8.848, 3.365, 5.172], [8.184, 2.193, 12.009], [4.233, 8.568, 6.841], [7.897, 9.549, 10.218], [9.16, 3.101, 9.731], [7.244, 10.468, 6.171], [8.555, 5.945, 5.402], [9.135, 7.288, 6.121], [0.988, 3.204, 16.175], [5.369, 2.36, 8.887], [8.223, 7.359, 7.48], [0.26, 7.228, 6.299], [1.817, 6.752, 6.334], [8.934, 8.699, 5.32], [1.197, 0.957, 10.537], [0.944, 0.962, 23.032], [4.759, 4.535, 19.304], [3.539, 2.713, 21.947], [2.646, 9.744, 17.685], [8.787, 6.212, 21.924], [0.754, 5.779, 16.487], [2.422, 4.461, 21.651], [1.876, 8.336, 16.363], [7.667, 4.463, 21.639], [5.1, 1.103, 19.357], [4.91, 2.717, 23.42], [7.352, 9.707, 23.457], [6.204, 0.961, 23.043], [7.406, 6.051, 15.96], [3.54, 6.214, 21.944], [2.458, 6.41, 17.483], [8.785, 9.712, 21.923], [2.096, 2.71, 23.468], [0.205, 7.264, 14.242], [5.619, 5.221, 17.576], [6.138, 2.991, 19.237], [6.204, 4.462, 23.04], [10.154, 2.712, 23.399], [0.948, 4.46, 23.034], [8.214, 8.429, 14.774], [6.434, 7.877, 17.748], [1.893, 0.61, 16.452], [4.949, 0.969, 21.462], [4.949, 7.963, 21.46], [7.353, 6.212, 23.455], [2.094, 6.213, 23.46], [9.013, 6.347, 19.775], [7.668, 7.962, 21.636], [10.196, 0.966, 21.442], [8.998, 2.533, 19.805], [8.854, 1.373, 14.532], [10.197, 7.966, 21.444], [6.304, 6.166, 19.776], [1.145, 6.735, 18.98], [6.206, 7.96, 23.039], [5.44, 6.752, 16.244], [7.352, 2.714, 23.457], [0.948, 7.963, 23.031], [6.711, 0.603, 18.375], [3.537, 9.716, 21.943], [4.908, 9.716, 23.415], [3.934, 7.923, 17.627], [2.093, 9.713, 23.464], [5.093, 7.81, 19.374], [1.021, 9.686, 18.862], [7.722, 2.513, 18.116], [9.052, 9.666, 19.822], [10.155, 6.214, 23.398], [4.908, 6.214, 23.42], [3.742, 2.704, 19.771], [10.161, 8.026, 19.274], [3.744, 6.35, 19.766], [1.54, 8.567, 14.428], [2.919, 4.543, 18.112], [9.248, 6.852, 15.562], [8.785, 2.713, 21.924], [10.18, 0.85, 19.279], [2.421, 0.965, 21.649], [10.196, 4.461, 21.446], [7.019, 2.356, 16.239], [2.423, 7.966, 21.65], [4.947, 4.467, 21.461], [9.188, 1.096, 17.59], [10.152, 9.718, 23.397], [7.668, 0.962, 21.645], [5.314, 7.057, 14.303], [7.606, 6.133, 18.229], [1.786, 4.555, 14.153], [1.073, 2.26, 19.049], [4.067, 9.663, 19.708], [3.596, 5.932, 15.828], [7.632, -0.008, 16.116], [6.752, 8.183, 13.237], [2.869, 7.658, 13.101], [3.961, 0.853, 17.76], [3.651, 5.583, 13.753], [6.026, 10.249, 14.056], [2.522, 2.469, 17.64], [0.105, 4.436, 19.11], [4.69, 9.364, 12.039], [7.734, 3.392, 14.405], [9.214, 0.323, 12.807], [0.677, 0.879, 12.046], [1.447, 1.561, 14.395], [9.214, 7.52, 17.487], [8.565, 4.382, 17.876], [7.769, 9.469, 11.81]]}, "notes_on_the_results": {"known_limit": "Where our DFT code holds a lanthanide's 4f shell in the core, it uses pslibrary's PAW files with an added f projector. That projector was set by agreement with VASP, so a repeat in VASP isn't wholly independent. "}, "run_times": ["melt and quench of 2 cells with the learned potential PET-MAD, 64 runs (164 atoms): 2,121 to 5,505 s each on 4 vCPUs (AMD EPYC, Intel Xeon).", "r²SCAN relaxation in our DFT code, 128 runs (164 atoms): 119 to 1,366 s each on 16 vCPUs (AMD EPYC, Intel Xeon).", "HSE06 single point in our DFT code, 4 runs (164 atoms): 464 to 1,400 s each on 16 vCPUs (AMD EPYC, Intel Xeon)."]}